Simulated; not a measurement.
{"formula": "C24H28N2", "space_group": "P-1", "property": "band gap", "method": {"name": "HSE06, without phonons or spin–orbit coupling, but for the values that name the coupling", "program": "dft", "known_error": ""}, "notes": ["Coordinates of k are in the reciprocal axes of the conventional cell."], "structure": {"cell": {"a": 7.169, "b": 7.777, "c": 9.032, "alpha": 105.38, "beta": 106.1, "gamma": 99.9}, "sites": [["C", "2i", 0.011, 0.3017, 0.2163], ["C", "2i", 0.1107, 0.5093, 0.2865], ["C", "2i", 0.171, 0.1951, 0.2285], ["C", "2i", 0.2148, 0.1244, 0.6506], ["C", "2i", 0.2536, 0.1706, 0.815], ["C", "2i", 0.2601, 0.5644, 0.2043], ["C", "2i", 0.2959, 0.9892, 0.5712], ["C", "2i", 0.3789, 0.0885, 0.9106], ["C", "2i", 0.4067, 0.1276, 0.078], ["C", "2i", 0.4201, 0.9093, 0.6591], ["C", "2i", 0.4109, 0.4479, 0.2115], ["C", "2i", 0.4701, 0.9577, 0.8313], ["H", "2i", -0.0031, 0.5868, 0.2742], ["H", "2i", 0.084, 0.7368, 0.9119], ["H", "2i", 0.0861, 0.7376, 0.7172], ["H", "2i", 0.1026, 0.0462, 0.1715], ["H", "2i", 0.1179, 0.1876, 0.5794], ["H", "2i", 0.1864, 0.2685, 0.8769], ["H", "2i", 0.1904, 0.5464, 0.4181], ["H", "2i", 0.2492, 0.2218, 0.3596], ["H", "2i", 0.1784, 0.5429, 0.0759], ["H", "2i", 0.258, 0.9478, 0.4398], ["H", "2i", 0.3413, 0.7109, 0.2615], ["H", "2i", 0.4786, 0.8044, 0.5963], ["H", "2i", 0.4938, 0.5243, 0.8597], ["H", "2i", 0.5125, 0.4871, 0.3396], ["N", "2i", 0.3068, 0.252, 0.1467]], "relaxed_in": "r²SCAN+rVV10", "starting_structure": "a measured one from the Crystallography Open Database"}, "values": {"band_gap_eV": 2.33, "gap_type": "indirect", "valence_top_at": "zone-boundary point k = (0.5, 0, −0.5)", "conduction_bottom_at": "zone-boundary point k = (0.5, −0.5, 0)", "least_direct_gap_eV": 2.52, "least_direct_gap_at": "zone-boundary point k = (0.5, −0.5, 0)", "band_gap_with_spin_orbit_eV": 2.33}, "ground_state": {"method": "r²SCAN+rVV10", "program": "dft", "energy_above_hull_meV_per_atom": 133, "band_gap_eV": 1.66, "magnetic_order": "none"}, "notes_on_the_results": {"notes": ["Spin–orbit coupling doesn't change the gap in r²SCAN on this structure, and so is taken not to change HSE06's.", "The remaining notes are on the crystal's structure and ground state.", "Its volume ends 5% smaller than in the measured structure from which it began. The calculation leaves out thermal and zero-point expansion."]}, "run_times": {"this_property": ["HSE06 single point with band energies (54 atoms, 36 k-points, bands at 6 k-points): 21 s on 32 vCPUs (AMD EPYC).", "r²SCAN single point, 2 runs (54 atoms): 6 s (36 k-points) and 14 s (96 k-points) on 16 vCPUs (AMD EPYC).", "r²SCAN single point with band energies, 3 runs (54 atoms, 36 k-points): from 9 s (bands at 15 k-points) to 17 s (bands at 94 k-points) on 16 vCPUs (AMD EPYC), summing to 36 s.", "r²SCAN+SOC single point with band energies (54 atoms, 36 k-points, with a search for the band edges over many further k-points): 22 s on 16 vCPUs (AMD EPYC).", "Together these used 32 vCPU-minutes.", "Of these, the runs added for a study of the band edges with spin–orbit coupling (methods run: r²SCAN, r²SCAN+SOC) used 21 vCPU-minutes.", "A calculation may also rest on runs that weren't added for it."]}}